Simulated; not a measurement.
{"formula": "Rb2Na3ReO6", "space_group": "C2/m", "property": "point defect", "of": {"defect": "Pr on Na's site", "site": ["Na", "4h", 0, 0.1659, 0.5]}, "method": {"name": "HSE06 supercell at one k-point, with the atoms held where r²SCAN left them after a search in PBEsol, and corrected for its size, with the 4f electrons of Pr held in the core, as many as Pr³⁺ has", "program": "VASP 6.6.1, with our DFT code for the band gap and the permittivities, and pydefect 0.10.1 for the correction", "known_error": "This sort of defect wasn't checked systematically, but donors' levels deeper than 0.1 eV were 0.3 eV from measured ones on average, and anion vacancies' 0.5 eV; any level at which the 4f shell of Pr gains or loses an electron is missing, and so is any charge that needs one."}, "notes": ["Charges from +2 to 0 were calculated, in a supercell of 48 atoms whose images lie 9.6 Å apart. There, at one mean-value k-point, away from Γ, VASP relaxed eleven defect structures with PBEsol, and then, with r²SCAN, the best at each charge that the defect held. A relaxation stops, often at its first step in the second functional, once it is predicted to gain under 4 meV more in the first or 8 meV in the second, and that gain is counted. One that runs out of steps may have up to 50 meV left. The size correction (after Kumagai and Oba) uses a static permittivity of 10.0 to 17.6 by axis. Of two sites it is on the one that is lowest at a charge of +2, by 1.34 eV in PBEsol. Its other charges were started only there, and on another site its levels may differ.", "The 4f electrons of Pr are held in the core, so any band edge, level or trapping that they would bring is left out.", "Only the nearest neighbours are listed, so longer bonds may be left out.", "The remaining notes are on the crystal's structure and ground state.", "The gap in r²SCAN is typically 20 to 30% too narrow, by our tests."], "caution": "Some of these results are doubtful; see the notes after them.", "values": {"host_band_gap_eV": 3.54, "stable_charges": [2, 1, 0], "further_charges_may_be_stable": true, "transition_levels": [{"charges": "+2/+1", "above_valence_band_eV": 2.62, "below_conduction_band_eV": 0.92}, {"charges": "+1/0", "above_valence_band_eV": null, "below_conduction_band_eV": null}]}, "structure": {"cell": {"a": 5.78, "b": 10.392, "c": 6.466, "beta": 115.15}, "sites": [["Rb", "4g", 0, 0.3251, 0], ["Na", "2a", 0, 0, 0], ["Na", "4h", 0, 0.1659, 0.5], ["Re", "2d", 0, 0.5, 0.5], ["O", "4i", 0.3033, 0, 0.6673], ["O", "8j", 0.2179, 0.371, 0.6952]], "relaxed_in": "r²SCAN", "starting_structure": "a calculated one from the Open Quantum Materials Database"}, "ground_state": {"method": "r²SCAN", "program": "our DFT code", "energy_above_hull_meV_per_atom": 43, "magnetic_order": "none"}, "notes_on_the_results": {"notes": ["VASP then ran HSE06 on two of the defect's structures and on the perfect cell, with the atoms held. Those are the states that were stable in r²SCAN or might become so, and the hybrid hasn't tested any other charge. The valence-band top is the perfect cell's highest level, moved by r²SCAN's step from its k-point to the true top, and the gap of 3.5 eV is HSE06's by our DFT code. These values leave out spin–orbit coupling, which narrows the ground state's gap by 0.05 eV.", "As the Fermi level rises through the gap, the defect's charge goes from +2 to +1, then 0. (+2/+1) lies 2.62 eV above the valence-band top and 0.92 eV below the conduction-band bottom. (+1/0) isn't settled: at a charge of 0, a further electron may well be held like the one before it, but this method can't show by how much. It isn't known whether the defect can turn negative.", "Counting from the valence-band top, the study from r²SCAN's energies, in the same gap, has (+2/+1) at 2.14 eV; (+1/0) not settled. That study's energy at a charge of +1 isn't plain r²SCAN's, whose self-interaction tends to spread a carrier. The trapped electron's energy is taken from its orbital, as calculated in the same structure without that carrier.", "At a charge of +2, it has 6 O at 2.35 to 2.42 Å, where Na had 6 O at 2.37 to 2.52 Å. At a charge of +1, with one unpaired electron and 74% of the atoms' spin on one Re, it has 6 O at 2.35 to 2.42 Å, where Na had 6 O at 2.37 to 2.52 Å.", "With self-interaction taken out, the study in r²SCAN traps an electron 1.40 eV from the conduction-band bottom, at a charge of +1. Methods can differ by half an eV or more on such a carrier, even on one structure.", "HSE06 often makes so wide a gap too narrow, by a few tenths of an eV or, in the widest, by over 2 eV, so levels may lie further from one edge or both than is given, and one just inside the true gap may be missed."]}, "run_times": {"this_property": ["Our DFT code, r²SCAN single point (12 atoms, 4×4×4 k-mesh): 11 s on 4 vCPUs (Intel Xeon).", "Our DFT code, HSE06 single point (12 atoms, 4×4×4 k-mesh): 22 s on 16 vCPUs (AMD EPYC).", "Our DFT code, r²SCAN single point with band energies (12 atoms, 5×5×5 k-mesh, bands at 4 k-points): 13 s on 4 vCPUs (Intel Xeon).", "Our DFT code, r²SCAN DFPT Γ-point phonons, permittivity and Born charges with their ground state (12 atoms, 100 k-points, further k-points of its own for the field's response): 41 s on 16 vCPUs (Intel Xeon).", "pydefect, finite-size charge corrections, 17 runs: 2 to 3 s each on 4 vCPUs, summing to 38 s.", "Its runs, timed or not, include those on the perfect crystal, and the semilocal search for the defect's structures."]}}